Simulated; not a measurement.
{"formula": "LaCuW2O8", "space_group": "P-1", "property": "Bader charges", "method": {"name": "r²SCAN, with Bader's analysis of the density", "program": "our DFT code", "known_error": "In our tests on over 100 crystals, our DFT code's and VASP's mean charges of an element differed by 0.01 e in the median, and by about 0.3 e at most, in perchlorates, where our DFT code's match a calculation with all the electrons."}, "notes": ["Sites are numbered by element in the order of the structure's list, and are given only where an element's atoms differ by 0.05 e or more.", "A Bader charge is not an oxidation state: in a salt it's usually smaller, and in an alloy it also counts how the atoms share the space.", "Our own script averages the atoms' charges, and gives any maximum of the density on a bond between two like atoms of a non-metal or metalloid to those atoms.", "The values leave out spin–orbit coupling.", "The remaining notes are on the crystal's structure and ground state.", "A crystal with this formula and space group has been made, but this one began from another, predicted structure, and needn't have the same arrangement of atoms.", "r²SCAN binds monovalent Cu in oxides too weakly against divalent Cu and the metal, by about 0.1 eV for each Cu atom in our test against measurement. So it makes Cu₂O unstable against CuO and Cu, though the real one is stable.", "r²SCAN puts Cu's and Ag's filled d levels too high, so such a compound's gap is typically 0.8 to 1.5 eV too narrow, and can close."], "structure": {"cell": {"a": 4.969, "b": 6.058, "c": 6.368, "alpha": 109.22, "beta": 92.69, "gamma": 110}, "sites": [["La", "1a", 0, 0, 0], ["Cu", "1f", 0.5, 0, 0.5], ["W", "2i", 0.2441, 0.477, 0.6627], ["O", "2i", 0.022, 0.6854, 0.6568], ["O", "2i", 0.0174, 0.2599, 0.7705], ["O", "2i", 0.4694, 0.299, 0.5217], ["O", "2i", 0.4863, 0.7207, 0.9109]], "relaxed_in": "r²SCAN", "starting_structure": "a calculated one from the Alexandria database"}, "values": {"mean_charges_e": {"La": 2.32, "Cu": 0.79, "W": 3.07, "O": -1.16}, "charges_of_unlike_sites_e": {"O1": -1.24, "O2": -1.09, "O3": -1.19, "O4": -1.11}, "mean_basin_volumes_Å3": {"La": 19.1, "Cu": 15.4, "W": 9.2, "O": 14.3}}, "ground_state": {"method": "r²SCAN", "program": "our DFT code", "energy_above_hull_meV_per_atom": 26, "magnetic_order": "none"}, "notes_on_the_results": {"notes": ["The remaining notes are on the crystal's structure and ground state.", "Another structure of this formula, a measured one (COD 2002489) in space group P-1 too but with its atoms arranged differently, lies 13 meV per atom below the crystal."]}, "run_times": {"this_property": ["Our DFT code, r²SCAN single point with Bader charges (12 atoms, 240 k-points): 14 s on 16 vCPUs (AMD EPYC)."]}}